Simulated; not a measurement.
{"formula": "Ag2CdGeTe2Se2", "space_group": "C2", "property": "point defect", "of": {"defect": "Cd vacancy"}, "method": {"name": "DD-RSH-CAM supercell at one k-point, with the atoms held where r²SCAN+rVV10 left them after a search in PBEsol, and corrected for its size", "program": "VASP 6.6.1, with our DFT code for the band gap and the permittivities, and pydefect 0.10.1 for the correction"}, "notes": ["Those differ slightly, which adds to the error of any difference between the runs, and can by itself fail a check.", "The remaining notes are on the crystal's structure and ground state.", "The ground state's two gaps alone don't show whether spin–orbit coupling has inverted the bands.", "r²SCAN+rVV10 puts Cu's and Ag's filled d levels too high, so such a compound's gap is typically 0.6 to 1.1 eV too narrow, and can close.", "With spin–orbit coupling a gap in r²SCAN+rVV10 is usually too narrow, unless the bands are inverted, so it needn't be nearer the real one than the gap without."], "caution": "Some of these results are doubtful; see the notes after them.", "values": {"host_band_gap_eV": 1.01, "stable_charges": [0, -1, -2], "transition_levels": [{"charges": "0/-1", "above_valence_band_eV": null, "below_conduction_band_eV": null}, {"charges": "-1/-2", "above_valence_band_eV": 0.6, "below_conduction_band_eV": 0.41}]}, "structure": {"cell": {"a": 13.625, "b": 6.096, "c": 6.067, "beta": 115.02}, "sites": [["Ag", "4c", 0.2481, 0, 0.2837], ["Cd", "2a", 0, 0.5347, 0], ["Ge", "2b", 0, 0.0522, 0.5], ["Te", "4c", 0.1307, 0.7986, 0.8459], ["Se", "4c", 0.114, 0.2608, 0.3693]], "relaxed_in": "r²SCAN+rVV10", "starting_structure": "a calculated one from the Open Quantum Materials Database"}, "ground_state": {"method": "r²SCAN+rVV10", "program": "our DFT code", "energy_above_hull_meV_per_atom": 34, "magnetic_order": "none"}, "notes_on_the_results": {"notes": ["Charges from +2 to −2 were calculated, in a supercell of 48 atoms whose images lie 11.5 Å apart. There, at one mean-value k-point, away from Γ, VASP relaxed 22 defect structures with PBEsol, and then, with r²SCAN+rVV10, the best at each charge that the defect held. A relaxation stops, often at its first step in the second functional, once it is predicted to gain under 4 meV more in the first or 8 meV in the second, and that gain is counted. One that runs out of steps may have up to 50 meV left. The size correction (after Kumagai and Oba) uses a static permittivity of 11.1 to 12.1 by axis, from our DFT code's perturbation theory with r²SCAN. That functional gives this crystal a direct gap of only 0.35 eV, so the permittivity is a rough one, from a coarse k-mesh that avoids the points of high symmetry.", "VASP then ran DD-RSH-CAM on three of the defect's structures and on the perfect cell, with the atoms held. Those are the states that were stable in r²SCAN or might become so, and the hybrid hasn't tested any other charge. The valence-band top is the perfect cell's highest level, moved by r²SCAN's step from its k-point to the true top, and the gap of 1.0 eV is DD-RSH-CAM's by our DFT code. These values leave out spin–orbit coupling, which narrows the ground state's gap by 0.11 eV. DD-RSH-CAM's share of exact exchange falls from 100% at short range to 10% at long range, which is the inverse of the crystal's electronic permittivity, and is half way between at 0.4 Å.", "A carrier is widely spread in the hybrid. In so small a cell its exchange with itself and the size correction then make its level too deep, so that isn't settled. In our tests such acceptors came out 0.15 to 0.35 eV deeper than measured.", "As the Fermi level rises through the gap, the defect's charge goes from 0 to −1, then −2. (0/−1) isn't settled, and came out 0.18 eV above the valence-band top and 0.83 eV below the conduction-band bottom. (−1/−2) lies 0.60 eV above the valence-band top and 0.41 eV below the conduction-band bottom. No positive state was found to be stable in the gap.", "Counting from the valence-band top, the study from r²SCAN+rVV10's energies, in HSE06's gap of 0.8 eV, has (0/−1) at 0.05 eV; (−1/−2) at 0.33 eV. That puts (0/−1) 0.74 eV and (−1/−2) 0.46 eV below HSE06's conduction-band bottom.", "At a charge of −2, its 2 nearest Se (at first 2.70 Å away) move about 0.15 Å inwards, and its 2 nearest Te (at first 2.84 Å away) move about 0.3 Å inwards. At a charge of −1, with one unpaired electron and 51% of the atoms' spin on two Te, its 2 nearest Se (at first 2.70 Å away) move about 0.2 Å inwards, and its 2 nearest Te (at first 2.84 Å away) move about 0.4 Å inwards. At a charge of 0, its 2 nearest Se (at first 2.70 Å away) move about 0.15 Å inwards, and its 2 nearest Te (at first 2.84 Å away) move about 0.5 Å inwards.", "At a charge of 0 and −1 a carrier has a wide orbital, which in so small a cell gains up to 0.16 eV too much by exchange with itself, so it may be bound that much less.", "At a charge of +2 at least one starting structure didn't settle, or rearranged the whole cell, and is left out. At a charge of 0 or above, the vacancy's holes can bond the anions around it in many ways. So further starting structures brought those anions together, or moved one towards the empty site. The most promising new structures, if any, were also relaxed in r²SCAN+rVV10, and count where it finds them clearly lower. A still lower one isn't ruled out."], "on_the_method": {"known_error": "This sort of defect wasn't checked systematically, but donors' levels deeper than 0.1 eV were 0.4 eV from measured ones on average, and anion vacancies' 0.2 eV."}}, "run_times": {"this_property": ["Our DFT code, r²SCAN DFPT permittivity and Born charges with their ground state (8 atoms, 180 k-points, further k-points of its own for the field's response): 3.5 min on 16 vCPUs (AMD EPYC).", "Our DFT code, RPA@r²SCAN dielectric matrix at one q-point with its ground state (8 atoms, 4 k-points, 953 empty bands, 150 eV screening cutoff): 22 s on 16 vCPUs (AMD EPYC).", "Our DFT code, DD-RSH-CAM single point (8 atoms, 75 k-points): 2.3 min on 16 vCPUs (AMD EPYC).", "Our DFT code, DD-RSH-CAM's screened stand-in single point with band energies (8 atoms, 75 k-points, bands at 2 k-points): 3.1 min on 16 vCPUs (AMD EPYC).", "Our DFT code, r²SCAN single point, 2 runs (8 atoms): 8 s (48 k-points) and 28 s (180 k-points) on 4 vCPUs (Intel Xeon 6975P-C).", "Our DFT code, r²SCAN single point with band energies, 2 runs (8 atoms, 96 k-points): 15 s (bands at 5 k-points) and 68 s (bands at 185 k-points) on 4 vCPUs (Intel Xeon 6975P-C).", "Our DFT code, HSE06 single point with band energies (8 atoms, 75 k-points, bands at 2 k-points): 2.5 min on 16 vCPUs (AMD EPYC).", "Our DFT code, HSE06 single point (8 atoms, 75 k-points): 2.0 min on 16 vCPUs (AMD EPYC).", "Our DFT code, r²SCAN single point with band energies (8 atoms, 75 k-points, bands at 4 k-points): 16 s on 4 vCPUs (AMD EPYC).", "Our DFT code, r²SCAN DFPT permittivity and Born charges with their ground state (8 atoms, 32 k-points): 2.2 min on 16 vCPUs (AMD EPYC).", "Our DFT code, r²SCAN DFPT Γ-point phonons with their ground state (8 atoms, 32 k-points): 26 s on 16 vCPUs (AMD EPYC).", "pydefect, finite-size charge corrections, 18 runs: 2 to 5 s each on 4 vCPUs (AMD EPYC), summing to 53 s.", "Its runs, timed or not, include those on the perfect crystal, and the semilocal search for the defect's structures."]}}